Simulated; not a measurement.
{"formula": "WMo5", "space_group": "C2/m", "property": "electric field gradients and quadrupole couplings", "method": {"name": "r²SCAN", "program": "dft", "known_error": "In our tests on 74 crystals, 83 quadrupole couplings of various elements lay typically 10% from the measured ones, and within 25% four times in five, though small ones can be far off."}, "notes": ["The gradients are for atoms at rest. Vzz is the tensor's principal value of largest size. A coupling is the size of eQVzz/h, for the isotope's tabulated quadrupole moment Q (Stone, IAEA, INDC(NDS)-0833, 2021). A site's number counts its element's sites in the structure's order.", "Spin–orbit coupling is left out, which can move the gradients at and beside W. In our tests it moved some heavy elements' by next to nothing, and Bi's in Bi₂Se₃ by over half.", "We haven't compared a gradient at W with measurement, so the known error doesn't cover it."], "caution": "Some of these results are doubtful; see the notes after them.", "values": {"sites": {"W": {"Vzz_1e21_V_per_m2": 1.0, "asymmetry": 0.44}, "Mo1": {"Vzz_1e21_V_per_m2": -1.2, "asymmetry": 0.13, "Vzz_axis": "towards a neighbouring W", "isotope": "95Mo", "quadrupole_coupling_size_MHz": 0.64, "highest_NQR_line_MHz": 0.191}, "Mo2": {"Vzz_1e21_V_per_m2": 0.62, "asymmetry": 0.82, "Vzz_axis": "at 22° to its shortest bond (to Mo)", "isotope": "95Mo", "quadrupole_coupling_size_MHz": 0.33, "highest_NQR_line_MHz": 0.09}, "Mo3": {"Vzz_1e21_V_per_m2": -0.62, "asymmetry": 0.29, "Vzz_axis": "along its bonds to Mo and W", "isotope": "95Mo", "quadrupole_coupling_size_MHz": 0.329, "highest_NQR_line_MHz": 0.097}}}, "structure": {"cell": {"a": 9.462, "b": 4.457, "c": 5.473, "beta": 125.34}, "sites": [["W", "2a", 0, 0, 0], ["Mo", "2c", 0, 0, 0.5], ["Mo", "4i", 0.333, 0, -0.0001], ["Mo", "4i", 0.3336, 0, 0.5014]], "relaxed_in": "r²SCAN", "starting_structure": "a calculated one from the Alexandria database"}, "ground_state": {"method": "r²SCAN", "program": "dft", "energy_above_hull_meV_per_atom": 3, "magnetic_order": "none"}, "notes_on_the_results": {"notes": ["At Mo1, a coarser mesh of k-points changes the gradient by 6%.", "At Mo2, a coarser mesh of k-points changes the gradient by 12%.", "At Mo3, a coarser mesh of k-points changes the gradient by 12%.", "By Löwdin's projections, Mo1's d orbitals hold 5.25 electrons, and dxy + dx²−y² − (dxz + dyz)/2 − dz² is −0.03, with z along the axis of Vzz; Mo2's d orbitals hold 5.25 electrons, and dxy + dx²−y² − (dxz + dyz)/2 − dz² is +0.01, with z along the axis of Vzz; Mo3's d orbitals hold 5.23 electrons, and dxy + dx²−y² − (dxz + dyz)/2 − dz² is −0.01, with z along the axis of Vzz. These counts move charge from anions to cations, so they compare only between sites with like neighbours, and to about 0.03 electron. A positive imbalance makes Vzz more positive, but uneven p orbitals, which aren't counted, often outweigh it.", "At W, a coarser mesh of k-points may change the gradient by up to a quarter, or by 0.04 × 10²¹ V/m² where it is small.", "Where the asymmetry is near 1, Vzz's sign and axis say little."]}, "run_times": {"this_property": ["r²SCAN single point with electric field gradients, 2 runs (6 atoms): 12 s (1,960 k-points) and 21 s (3,888 k-points) on 16 vCPUs (AMD EPYC).", "r²SCAN single point (6 atoms, 972 k-points): 22 s on 4 vCPUs (AMD EPYC).", "Together these used 10 vCPU-minutes."]}}